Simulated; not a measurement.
{"formula": "C16H12Cl2O2", "space_group": "P-1", "property": "refractive index and optical absorption", "method": {"name": "r²SCAN+rVV10 by independent particles, moved to HSE06's gap, without excitons, local fields, phonons or spin–orbit coupling", "program": "dft", "known_error": "In our tests on three crystals of molecules or rare-gas atoms the refractive index was 6 to 9% too high, partly because their relaxed cells are denser than the measured ones."}, "notes": ["Local fields, which are strong in a molecule or a molecular ion, would lower the index most along its bonds, and can halve the birefringence, though they hardly changed a carbonate's.", "The onsets rest on HSE06's gap, which is too narrow in such crystals, and leave out excitons, which lower a real edge and so take back much of that error, or reverse it. In our two tests, that gap lay 0.3 and 0.4 eV above the measured edge of absorption.", "Coordinates of k are in the reciprocal axes of the conventional cell.", "The remaining notes are on the crystal's structure and ground state.", "In a crystal of molecules, the gap in r²SCAN+rVV10 was typically 35 to 45% narrower than by G₀W₀ in our tests."], "structure": {"cell": {"a": 7.096, "b": 9.871, "c": 9.87, "alpha": 85.98, "beta": 73.95, "gamma": 69.32}, "sites": [["C", "2i", 0.0754, 0.254, 0.2356], ["C", "2i", 0.0766, 0.2216, 0.6218], ["C", "2i", 0.0815, 0.2537, 0.0782], ["C", "2i", 0.1019, 0.993, 0.3067], ["C", "2i", 0.1167, 0.9691, 0.6518], ["C", "2i", 0.1406, 0.7413, 0.3409], ["C", "2i", 0.1458, 0.7307, 0.884], ["C", "2i", 0.1705, 0.7087, 0.726], ["C", "2i", 0.1901, 0.3299, 0.9643], ["C", "2i", 0.2036, 0.1029, 0.2721], ["C", "2i", 0.2045, 0.0773, 0.6167], ["C", "2i", 0.2294, 0.8477, 0.305], ["C", "2i", 0.2443, 0.816, 0.9435], ["C", "2i", 0.2584, 0.1676, 0.9599], ["C", "2i", 0.2573, 0.8155, 0.6348], ["C", "2i", 0.3022, 0.6557, 0.9635], ["H", "2i", 0.103, 0.3902, 0.8917], ["H", "2i", 0.1466, 0.3047, 0.5947], ["H", "2i", 0.1448, 0.888, 0.0332], ["H", "2i", 0.2213, 0.1155, 0.883], ["H", "2i", 0.2409, 0.6292, 0.3413], ["H", "2i", 0.2429, 0.6177, 0.0667], ["H", "2i", 0.291, 0.3781, 0.9909], ["H", "2i", 0.3727, 0.0479, 0.5865], ["H", "2i", 0.3601, 0.8531, 0.8708], ["H", "2i", 0.3975, 0.8208, 0.277], ["H", "2i", 0.4058, 0.108, 0.9832], ["H", "2i", 0.4541, 0.5862, 0.9023], ["O", "2i", 0.3888, 0.0722, 0.2613], ["O", "2i", 0.4338, 0.7788, 0.5581], ["Cl", "2i", 0.1641, 0.3827, 0.29], ["Cl", "2i", 0.3212, 0.5298, 0.6593]], "relaxed_in": "r²SCAN+rVV10", "starting_structure": "a measured one from the Crystallography Open Database"}, "values": {"refractive_index_at_long_wavelengths": 1.78, "electronic_permittivity": 3.19, "refractive_index_at_589_nm": 1.82, "refractive_index_at_589_nm_by_polarisation": {"at 3° from c": 1.66, "at 50° from b": 1.89, "at 35° from a": 1.91}, "birefringence_at_long_wavelengths": 0.213, "birefringence_at_589_nm": 0.242, "abbe_number": 26, "onset_of_direct_absorption_at_1_per_μm_eV": 3.96, "onset_above_band_gap_eV": 0.06, "onset_of_direct_absorption_at_10_per_μm_eV": 4.53, "direct_absorption_at_589_nm_per_μm": 0, "efficiency_of_an_ideal_solar_cell_0.5_μm_thick_by_direct_absorption_percent": 0.0}, "ground_state": {"method": "r²SCAN+rVV10", "program": "dft", "energy_above_hull_meV_per_atom": 299, "magnetic_order": "none"}, "notes_on_the_results": {"notes": ["Every transition is moved up by 1.15 eV, which makes the least direct gap 3.96 eV, as in HSE06. The band gap in HSE06 is 3.89 eV, and without phonons nothing is absorbed between the two.", "The transition across r²SCAN+rVV10's least direct gap, at the zone-boundary point k = (0.5, 0, 0.5), is weak: its Kane energy 2|p|²/m is 0.05 eV, as a mean over polarisations. The first transition at that point whose mean Kane energy is 1 eV or more lies 1.03 eV higher.", "Some polarisation reaches 1 per μm at 3.96 eV, and at 4.35 eV all of them do, a spread of 0.40 eV. The first polarisation lies at 42° from c and the last at 9° from b, 61° apart. In between, the strongest absorption falls back to 0.58 per μm, at 4.25 eV.", "Up to 11 eV, the mean ε₂, smoothed by 0.1 eV, has peaks of 4.2 at 5.0 eV, 2.2 at 5.6 eV and 2.2 at 7.6 eV.", "The remaining notes are on the crystal's structure and ground state.", "Its volume ends 6% smaller than in the measured structure from which it began. The calculation leaves out thermal and zero-point expansion."]}, "run_times": {"this_property": ["HSE06 single point with band energies (64 atoms, 18 k-points, bands at 9 k-points): 56 s on 32 vCPUs (Intel Xeon).", "r²SCAN+rVV10 single point with independent-particle optics (64 atoms, 36 k-points, 254 bands, k·p interpolation between the k-points): 29 s on 16 vCPUs (AMD EPYC).", "r²SCAN+rVV10 single point with independent-particle optics (64 atoms, 36 k-points, 1 k-point for the optics, 89 empty bands): 64 s on 16 vCPUs (Intel Xeon).", "Together these used 55 vCPU-minutes."]}}